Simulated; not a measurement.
{"material": "amorphous Mg₀.₉La₀.₁O₁.₀₅ on 4H-SiC", "family": "amorphous insulators on GaN and silicon carbide", "design": {"channel": "4H-SiC", "host": "Mg", "guest": "La", "share": 0.1, "nitrogen": 0}, "what": "one cell of amorphous Mg₀.₉La₀.₁O₁.₀₅", "formula": "La6Mg55O64", "method": "Quenched from the melt with the learned potential PET-MAD, which also gave the vibrations, and relaxed with its cell in r²SCAN (our DFT code). The gap with vibrations is from one snapshot, so its difference from the gap at rest is noisy. A gap is at Γ. It passes over one filled level for every 20 anions, and up to as many empty ones that are spread over fewer than ten atoms. The optical permittivity is from r²SCAN in VASP.", "check_against_measurements": {"summary": "Barriers for holes were compared with 18 photoemission values from three groups, mostly of simple oxides on GaN. A change of insulator within one group's values was 0.63 eV off, against 1.03 eV for predicting no change, but among the metal oxides alone it was hardly better than predicting no change. Barriers for electrons failed the same check (1.6 eV off, no better than no change), and oxynitrides, the interface's own dipole and the other properties are unchecked.", "properties": {"barrier for holes": {"bar": "missed, with an error in a change of 0.63 eV, where 0.5 was allowed and predicting no change gives 1.03", "least_change_taken_as_resolved": "0.65 eV"}}, "failed": {"barrier for electrons": "an error in a change of 1.63 eV, against a bar of 0.50 and 1.60 for predicting no change"}}, "known_limit": "Against 12 measured cases on GaN and SiC, ten of this method's conduction edges were within about 0.8 eV, as often high as low. MgO's was about 3 eV too low, and that of an oxide of Al and Ti 1.5 eV too high. So a change in the barrier for electrons between insulators was no better than predicting none.", "caveats": ["By our own rule, a cell is partly crystallised if its cations' strongest Bragg peak is over half a perfect crystal's. Glassy ones have 0.15 to 0.4 of it, and some lie between.", "The hybrid's gaps of these glasses can miss those of real films by about 2 eV either way. Silica's is 9.9 eV against a measured 8.9 (Afanas'ev and Stesmans, 2000), and MgO's barriers on GaN are 2.3 eV for holes and 0.1 for electrons, against a measured 1.2 and 2.8 (Supardan and colleagues, 2019)."], "quench_ps": 14.7, "partly_crystallised": false, "density_g_cm3": 3.386, "optical_permittivity_zz": 3.055, "gap_ev": {"r2scan": 3.51, "hse06": 4.446, "dielectric_dependent_pbe0": 5.89, "dielectric_dependent_pbe0_with_vibrations": 5.74}, "cations": {"La": {"anions_around": 6.833, "median_bond_angstrom": 2.539}, "Mg": {"anions_around": 4.418, "median_bond_angstrom": 2.008}}, "largest_force_left_ev_angstrom": 0.041, "structure_from_learned_potential": {"lattice_angstrom": [[11.635, 0.0, 0.0], [0.0, 11.635, 0.0], [0.0, 0.0, 11.635]], "sites_fractional": [["O", 0.8408, 0.6968, 0.1292], ["Mg", 0.888, 0.9663, 0.458], ["O", 0.2483, 0.0634, 0.4891], ["O", 0.4428, 0.3104, 0.867], ["Mg", 0.4292, 0.5062, 0.7989], ["O", 0.4711, 0.1309, 0.3649], ["Mg", 0.3569, 0.9386, 0.522], ["O", 0.0328, 0.214, 0.4422], ["La", 0.6906, 0.0569, 0.2043], ["O", 0.1946, 0.902, 0.8055], ["O", 0.3437, 0.1121, 0.7623], ["O", 0.5806, 0.1987, 0.1218], ["Mg", 0.9673, 0.2187, 0.8107], ["O", 0.0788, 0.4244, 0.2846], ["Mg", 0.5965, 0.3288, 0.8042], ["O", 0.838, 0.3047, 0.7383], ["Mg", 0.034, 0.0182, 0.1985], ["La", 0.2424, 0.8854, 0.0708], ["Mg", 0.5114, 0.1053, 0.7134], ["Mg", 0.1752, 0.6409, 0.5148], ["Mg", 0.3258, 0.4053, 0.9687], ["Mg", 0.6749, 0.4488, 0.3147], ["Mg", 0.2197, 0.4117, 0.1981], ["Mg", 0.5558, 0.5975, 0.4536], ["Mg", 0.4425, 0.7177, 0.9342], ["Mg", 0.5437, 0.3603, 0.5782], ["Mg", 0.87, 0.2406, 0.3822], ["O", 0.6619, 0.8505, 0.2549], ["La", 0.4593, 0.3092, 0.2488], ["O", 0.9828, 0.9165, 0.32], ["O", 0.7905, 0.088, 0.3717], ["Mg", 0.1559, 0.6349, 0.0289], ["O", 0.8958, 0.4255, 0.4789], ["O", 0.7354, 0.9305, 0.0176], ["Mg", 0.1835, 0.0661, 0.8293], ["O", 0.6842, 0.7866, 0.7688], ["Mg", 0.1122, 0.8475, 0.6591], ["Mg", 0.2515, 0.7379, 0.7925], ["O", 0.2435, 0.071, 0.9848], ["O", 0.4246, 0.8792, 0.3787], ["Mg", 0.7051, 0.7877, 0.097], ["O", 0.4159, 0.6701, 0.7618], ["Mg", 0.7883, 0.7459, 0.3217], ["Mg", 0.1511, 0.4939, 0.7016], ["O", 0.8344, 0.606, 0.656], ["O", 0.2671, 0.4321, 0.8004], ["O", 0.6941, 0.3186, 0.9378], ["O", 0.6088, 0.4546, 0.1585], ["O", 0.855, 0.0885, 0.8357], ["O", 0.9376, 0.6573, 0.3651], ["O", 0.2741, 0.7238, 0.9567], ["Mg", 0.9758, 0.7835, 0.0606], ["Mg", 0.3255, 0.737, 0.3505], ["O", 0.3545, 0.6093, 0.4663], ["Mg", 0.8822, 0.0104, 0.9836], ["O", 0.014, 0.9434, 0.0513], ["O", 0.2745, 0.2931, 0.3572], ["Mg", 0.4981, 0.8287, 0.1955], ["O", 0.9526, 0.8276, 0.7282], ["Mg", 0.758, 0.1538, 0.6888], ["O", 0.1358, 0.6662, 0.6845], ["Mg", 0.6874, 0.6093, 0.7475], ["Mg", 0.5319, 0.8064, 0.7124], ["Mg", 0.8392, 0.5969, 0.4871], ["O", 0.1816, 0.4736, 0.0424], ["Mg", 0.3545, 0.1937, 0.4713], ["Mg", 0.3943, 0.6927, 0.5986], ["O", 0.907, 0.4316, 0.0309], ["La", 0.9215, 0.5074, 0.2395], ["O", 0.1046, 0.7337, 0.1527], ["O", 0.5617, 0.7084, 0.0659], ["O", 0.4367, 0.9753, 0.136], ["O", 0.0683, 0.1251, 0.7238], ["O", 0.797, 0.3363, 0.2564], ["O", 0.0009, 0.4706, 0.7801], ["O", 0.8201, 0.1513, 0.0729], ["Mg", 0.864, 0.5961, 0.995], ["O", 0.0507, 0.2595, 0.9486], ["Mg", 0.0612, 0.4289, 0.9359], ["Mg", 0.6082, 0.5422, 0.0142], ["Mg", 0.6382, 0.9166, 0.8797], ["Mg", 0.4238, 0.5906, 0.1415], ["O", 0.1642, 0.4737, 0.5348], ["O", 0.0375, 0.9625, 0.5519], ["O", 0.1742, 0.7752, 0.4143], ["La", 0.4381, 0.1292, 0.9845], ["Mg", 0.7005, 0.3197, 0.1065], ["O", 0.3592, 0.4842, 0.2517], ["Mg", 0.9785, 0.6616, 0.7677], ["O", 0.7095, 0.5999, 0.3737], ["O", 0.7877, 0.8181, 0.4781], ["Mg", 0.7262, 0.1562, 0.932], ["O", 0.2978, 0.8263, 0.6274], ["O", 0.4426, 0.5359, 0.9725], ["O", 0.491, 0.962, 0.6285], ["Mg", 0.9403, 0.9958, 0.7083], ["Mg", 0.0488, 0.761, 0.3054], ["O", 0.5756, 0.4738, 0.7113], ["Mg", 0.8188, 0.4074, 0.8781], ["O", 0.5528, 0.7314, 0.558], ["O", 0.3123, 0.2838, 0.0957], ["Mg", 0.9437, 0.2641, 0.0864], ["O", 0.1999, 0.0167, 0.2614], ["Mg", 0.3332, 0.2846, 0.7392], ["Mg", 0.3528, 0.9402, 0.7553], ["Mg", 0.8053, 0.8113, 0.6506], ["Mg", 0.3182, 0.4396, 0.4496], ["Mg", 0.1354, 0.9426, 0.4096], ["Mg", 0.892, 0.4363, 0.6493], ["Mg", 0.1694, 0.1986, 0.0556], ["Mg", 0.0601, 0.3829, 0.4454], ["O", 0.5491, 0.4264, 0.4246], ["O", 0.0561, 0.1864, 0.1812], ["Mg", 0.3717, 0.0178, 0.2875], ["La", 0.6191, 0.9211, 0.4702], ["O", 0.3786, 0.3195, 0.5795], ["O", 0.7355, 0.5567, 0.9012], ["O", 0.6089, 0.2292, 0.6618], ["Mg", 0.1517, 0.1847, 0.3199], ["O", 0.0053, 0.6616, 0.9405], ["O", 0.4703, 0.8752, 0.8615], ["O", 0.6007, 0.0828, 0.8548], ["O", 0.3608, 0.7369, 0.1912], ["O", 0.7953, 0.0059, 0.6129], ["Mg", 0.1025, 0.1176, 0.5631]]}, "structure_after_r2scan": {"lattice_angstrom": [[11.737, 0.106, 0.037], [0.106, 11.425, 0.045], [0.037, 0.045, 11.682]], "sites_fractional": [["O", 0.8413, 0.6992, 0.1243], ["Mg", 0.8866, 0.9679, 0.4625], ["O", 0.2474, 0.0605, 0.4878], ["O", 0.445, 0.3124, 0.8625], ["Mg", 0.4329, 0.5049, 0.8018], ["O", 0.4737, 0.124, 0.3664], ["Mg", 0.3537, 0.93, 0.5184], ["O", 0.0346, 0.2154, 0.4422], ["La", 0.7045, 0.0619, 0.2144], ["O", 0.1914, 0.9046, 0.8029], ["O", 0.3402, 0.1159, 0.7625], ["O", 0.5887, 0.1941, 0.1183], ["Mg", 0.9641, 0.2228, 0.8088], ["O", 0.0835, 0.4313, 0.2886], ["Mg", 0.5996, 0.3241, 0.8015], ["O", 0.8293, 0.3056, 0.7392], ["Mg", 0.0346, 0.0221, 0.1985], ["La", 0.2418, 0.8858, 0.074], ["Mg", 0.5069, 0.1065, 0.7113], ["Mg", 0.1829, 0.6445, 0.5204], ["Mg", 0.3282, 0.4053, 0.9686], ["Mg", 0.6724, 0.4533, 0.3119], ["Mg", 0.2226, 0.4097, 0.2017], ["Mg", 0.553, 0.5984, 0.4532], ["Mg", 0.4403, 0.7208, 0.9374], ["Mg", 0.5429, 0.36, 0.576], ["Mg", 0.8675, 0.2516, 0.3948], ["O", 0.662, 0.8553, 0.252], ["La", 0.4622, 0.3041, 0.249], ["O", 0.9805, 0.9208, 0.3207], ["O", 0.7915, 0.0961, 0.3821], ["Mg", 0.1616, 0.6289, 0.0326], ["O", 0.8941, 0.4228, 0.4793], ["O", 0.7341, 0.9396, 0.0139], ["Mg", 0.1795, 0.0718, 0.8309], ["O", 0.6813, 0.7894, 0.7671], ["Mg", 0.1094, 0.8471, 0.6631], ["Mg", 0.2499, 0.735, 0.7939], ["O", 0.2444, 0.0721, 0.9835], ["O", 0.4246, 0.8722, 0.3757], ["Mg", 0.7058, 0.7934, 0.0941], ["O", 0.4179, 0.6731, 0.7661], ["Mg", 0.7856, 0.7491, 0.3204], ["Mg", 0.1498, 0.4901, 0.6997], ["O", 0.8333, 0.607, 0.6541], ["O", 0.2685, 0.438, 0.8003], ["O", 0.6917, 0.318, 0.9402], ["O", 0.6031, 0.4603, 0.1571], ["O", 0.8569, 0.0901, 0.8401], ["O", 0.9313, 0.6589, 0.3611], ["O", 0.272, 0.7241, 0.9572], ["Mg", 0.9806, 0.7781, 0.0598], ["Mg", 0.3248, 0.729, 0.3447], ["O", 0.3592, 0.6077, 0.4688], ["Mg", 0.8864, 0.0094, 0.9838], ["O", 0.0166, 0.9414, 0.0539], ["O", 0.278, 0.2887, 0.354], ["Mg", 0.499, 0.8296, 0.1948], ["O", 0.951, 0.8263, 0.7322], ["Mg", 0.7493, 0.1462, 0.7028], ["O", 0.1343, 0.6648, 0.6867], ["Mg", 0.6859, 0.6109, 0.7421], ["Mg", 0.529, 0.8084, 0.7145], ["Mg", 0.8347, 0.6014, 0.4858], ["O", 0.18, 0.4631, 0.0431], ["Mg", 0.3553, 0.1896, 0.4722], ["Mg", 0.3981, 0.6879, 0.6027], ["O", 0.9027, 0.4293, 0.0289], ["La", 0.9247, 0.5074, 0.2371], ["O", 0.1045, 0.7266, 0.1551], ["O", 0.5666, 0.7128, 0.0603], ["O", 0.4282, 0.9756, 0.1342], ["O", 0.0655, 0.1279, 0.7217], ["O", 0.7939, 0.3405, 0.2586], ["O", 0.0003, 0.4649, 0.7746], ["O", 0.8287, 0.1505, 0.0781], ["Mg", 0.8616, 0.5968, 0.9917], ["O", 0.0535, 0.2585, 0.9438], ["Mg", 0.0583, 0.4334, 0.9334], ["Mg", 0.6095, 0.5439, 0.0074], ["Mg", 0.6379, 0.9172, 0.8775], ["Mg", 0.4379, 0.5826, 0.1451], ["O", 0.1669, 0.4742, 0.5339], ["O", 0.0363, 0.9613, 0.5525], ["O", 0.1744, 0.7715, 0.4097], ["La", 0.4384, 0.1239, 0.9824], ["Mg", 0.7032, 0.3239, 0.1072], ["O", 0.3597, 0.4834, 0.2542], ["Mg", 0.9778, 0.6579, 0.7671], ["O", 0.7047, 0.6041, 0.3739], ["O", 0.7854, 0.819, 0.4779], ["Mg", 0.7208, 0.1489, 0.9468], ["O", 0.2938, 0.8199, 0.6258], ["O", 0.4442, 0.5362, 0.9737], ["O", 0.4833, 0.9625, 0.6261], ["Mg", 0.9396, 0.9975, 0.7111], ["Mg", 0.0466, 0.76, 0.3058], ["O", 0.576, 0.4748, 0.7087], ["Mg", 0.8135, 0.4055, 0.8782], ["O", 0.5531, 0.7307, 0.5609], ["O", 0.3221, 0.2797, 0.0947], ["Mg", 0.9489, 0.2631, 0.0812], ["O", 0.1984, 0.0132, 0.2626], ["Mg", 0.3345, 0.289, 0.7375], ["Mg", 0.3469, 0.942, 0.7523], ["Mg", 0.8048, 0.816, 0.6528], ["Mg", 0.3186, 0.4382, 0.4469], ["Mg", 0.1319, 0.9409, 0.4098], ["Mg", 0.8876, 0.4353, 0.6488], ["Mg", 0.1744, 0.2053, 0.0535], ["Mg", 0.0604, 0.3871, 0.4474], ["O", 0.5492, 0.4243, 0.4214], ["O", 0.0634, 0.1925, 0.1792], ["Mg", 0.3697, 0.0157, 0.2879], ["La", 0.6149, 0.9221, 0.4716], ["O", 0.3792, 0.3189, 0.5771], ["O", 0.736, 0.5597, 0.8967], ["O", 0.6069, 0.2266, 0.6568], ["Mg", 0.1523, 0.1849, 0.3207], ["O", 0.0092, 0.6498, 0.9412], ["O", 0.4677, 0.884, 0.8627], ["O", 0.6071, 0.0874, 0.8457], ["O", 0.3671, 0.732, 0.187], ["O", 0.7949, 0.0024, 0.6199], ["Mg", 0.103, 0.1169, 0.5634]]}, "run_times": ["r²SCAN and HSE06 on the channel's crystal in our DFT code (8 atoms): 8 s on 16 vCPUs (Intel Xeon).", "melt, quench and vibrations of the glass with PET-MAD, 6 runs (125 atoms): 1,093 to 1,283 s each on 4 vCPUs (Intel Xeon).", "r²SCAN relaxation of the glass in our DFT code, 6 runs (125 atoms): 181 to 916 s each on 16 vCPUs (AMD EPYC, Intel Xeon).", "levels of the glass in our DFT code, once with HSE06 and twice with dielectric-dependent PBE0, 6 runs (125 atoms): 374 to 967 s each on 16 vCPUs (AMD EPYC, Intel Xeon).", "melt and quench of the insulator on the channel with PET-MAD, 10 runs (297 atoms): 786 to 1,968 s each on 16 vCPUs (AMD EPYC, Intel Xeon).", "r²SCAN relaxation of the stack in our DFT code, 10 runs (393 atoms): 232 to 644 s each on 16 vCPUs (Intel Xeon)."]}